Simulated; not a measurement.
{"formula": "BaSeS3", "space_group": "Pnma", "property": "spin–orbit splittings at the band edges", "method": {"name": "r²SCAN with spin–orbit coupling", "program": "dft", "known_error": "In our tests on 11 semiconductors with no atom heavier than tellurium, r²SCAN's split-off energies were typically 5% under the measured ones (in Carrier and Wei, arXiv:cond-mat/0403409), while its gaps are usually too narrow, and its spin splittings have had only one test against measurement (Sakano et al., arXiv:1205.3005)."}, "notes": ["The bands, and so the gap, were made self-consistent with spin–orbit coupling, with no atom moved.", "The crystal has an inversion, which with time reversal keeps every level twofold, so no band's spins are split.", "Coordinates of k are in the reciprocal axes of the conventional cell.", "The remaining notes are on the crystal's structure and ground state.", "The gap in r²SCAN+rVV10 is typically 20 to 30% too narrow, by our tests."], "structure": {"cell": {"a": 7.197, "b": 6.701, "c": 10.93}, "sites": [["Ba", "4c", 0.2473, 0.25, 0.0846], ["Se", "4c", 0.0056, 0.25, 0.7453], ["S", "4c", 0.142, 0.25, 0.5646], ["S", "8d", 0.1323, 0.5084, 0.8382]], "relaxed_in": "r²SCAN+rVV10", "starting_structure": "a calculated one from the Alexandria database"}, "values": {"r²SCAN_gap_without_the_coupling_eV": 1.65, "r²SCAN_gap_with_the_coupling_eV": 1.65, "valence_top_at": "near k = (0.25, 0.42, 0)", "conduction_bottom_at": "Γ", "valence_spin_splitting_meV": 0, "valence_spin_splitting_coefficient_α_eV_Å": 0, "conduction_spin_splitting_meV": 0, "conduction_spin_splitting_coefficient_α_eV_Å": 0}, "ground_state": {"method": "r²SCAN+rVV10", "program": "dft", "energy_above_hull_meV_per_atom": 35, "magnetic_order": "none"}, "notes_on_the_results": {"notes": ["Without the coupling, neither edge is a threefold level that lies clear of the other bands, so no split-off energy is given."]}, "run_times": {"this_property": ["r²SCAN single point, 2 runs (20 atoms): 9 s (24 k-points) and 22 s (72 k-points) on 4 vCPUs (AMD EPYC).", "r²SCAN single point with band energies, 2 runs (20 atoms, 24 k-points): 9 s (bands at 21 k-points) and 16 s (bands at 55 k-points) on 16 vCPUs (AMD EPYC).", "r²SCAN single point with band energies, 2 runs (20 atoms, 24 k-points): 16 s (bands at 8 k-points) and 16 s (bands at 9 k-points) on 4 vCPUs (AMD EPYC).", "r²SCAN+SOC single point with band energies (20 atoms, 24 k-points, with a search for the band edges over many further k-points): 21 s on 16 vCPUs (AMD EPYC).", "Together these used 16 vCPU-minutes."]}}